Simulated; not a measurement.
{"formula": "AgVP2O7", "space_group": "P2_1/c", "property": "electric field gradients and quadrupole couplings", "method": {"name": "r²SCAN+U (U = 1 eV on V)", "program": "dft", "known_error": "In our tests on 74 crystals, none a known magnet or with a U, 83 quadrupole couplings lay typically 10% from the measured ones, but small ones can be far off, and in four salts with nearly degenerate d orbitals Fe's Mössbauer splittings were mostly 1.6 to 3 times too large."}, "notes": ["The gradients are for atoms at rest. Vzz is the tensor's principal value of largest size. A coupling is the size of eQVzz/h, for the isotope's tabulated quadrupole moment Q (Stone, IAEA, INDC(NDS)-0833, 2021). A site's number counts its element's sites in the structure's order.", "The gradients are those of the magnetic state, whose order, uneven filling of the orbitals or slight distortion can give a site a gradient or an asymmetry that the structure's symmetry forbids. Where it makes a site's atoms differ, the largest is given. An NQR line leaves out the hyperfine field of that order, which would split it.", "The remaining notes are on the crystal's structure and ground state.", "In our tests on oxides, the gap in r²SCAN with a U missed measured ones by 0.5 eV on average, and was about as often too wide as too narrow.", "r²SCAN+U can choose the wrong magnetic order, or give one to a crystal that really has none."], "caution": "The crystal's structure or ground state is in some doubt; see the notes after the results.", "structure": {"cell": {"a": 7.354, "b": 8.051, "c": 9.603, "beta": 111.98}, "sites": [["Ag", "4e", 0.203, 0.0281, 0.1855], ["V", "4e", 0.2386, 0.0071, 0.7491], ["P", "4e", 0.1747, 0.7077, 0.953], ["P", "4e", 0.4245, 0.2455, 0.0431], ["O", "4e", 0.0346, 0.586, 0.8441], ["O", "4e", 0.1396, 0.6121, 0.4003], ["O", "4e", 0.1873, 0.693, 0.1141], ["O", "4e", 0.318, 0.2047, 0.8778], ["O", "4e", 0.3087, 0.1366, 0.5974], ["O", "4e", 0.3807, 0.6543, 0.9443], ["O", "4e", 0.4913, 0.0898, 0.1416]], "relaxed_in": "r²SCAN+U (U = 1 eV on V)", "starting_structure": "a calculated one from the Materials Project"}, "values": {"sites": {"Ag": {"Vzz_1e21_V_per_m2": -7.81, "asymmetry": 0.14}, "V": {"Vzz_1e21_V_per_m2": -8.35, "asymmetry": 0.16, "Vzz_axis": "at 84° to its shortest bond (to O)", "isotope": "51V", "quadrupole_coupling_size_MHz": 10.5, "highest_NQR_line_MHz": 2.24}, "P1": {"Vzz_1e21_V_per_m2": 5.5, "asymmetry": 0.2}, "P2": {"Vzz_1e21_V_per_m2": 5.58, "asymmetry": 0.35}, "O1": {"Vzz_1e21_V_per_m2": 9.38, "asymmetry": 0.27, "isotope": "17O", "quadrupole_coupling_size_MHz": 5.81, "highest_NQR_line_MHz": 1.72}, "O2": {"Vzz_1e21_V_per_m2": 8.23, "asymmetry": 0.52, "isotope": "17O", "quadrupole_coupling_size_MHz": 5.09, "highest_NQR_line_MHz": 1.46}, "O3": {"Vzz_1e21_V_per_m2": 8.93, "asymmetry": 0.25, "isotope": "17O", "quadrupole_coupling_size_MHz": 5.53, "highest_NQR_line_MHz": 1.64}, "O4": {"Vzz_1e21_V_per_m2": 9.03, "asymmetry": 0.21, "isotope": "17O", "quadrupole_coupling_size_MHz": 5.59, "highest_NQR_line_MHz": 1.66}, "O5": {"Vzz_1e21_V_per_m2": 9.94, "asymmetry": 0.15, "isotope": "17O", "quadrupole_coupling_size_MHz": 6.15, "highest_NQR_line_MHz": 1.84}, "O6": {"Vzz_1e21_V_per_m2": 13.3, "asymmetry": 0.41, "isotope": "17O", "quadrupole_coupling_size_MHz": 8.22, "highest_NQR_line_MHz": 2.39}, "O7": {"Vzz_1e21_V_per_m2": 8.65, "asymmetry": 0.79, "isotope": "17O", "quadrupole_coupling_size_MHz": 5.35, "highest_NQR_line_MHz": 1.46}}}, "ground_state": {"method": "r²SCAN+U", "program": "dft", "energy_above_hull_meV_per_atom": 0, "magnetic_order": "ferromagnetic"}, "notes_on_the_results": {"notes": ["By Löwdin's projections, V's d orbitals hold 3.14 electrons, and dxy + dx²−y² − (dxz + dyz)/2 − dz² is −0.65, with z along the axis of Vzz. These counts move charge from anions to cations, so they compare only between sites with like neighbours, and to about 0.03 electron. A positive imbalance makes Vzz more positive, but uneven p orbitals, which aren't counted, often outweigh it.", "The remaining notes are on the crystal's structure and ground state.", "The electrons with a U may settle in several states, and this is the lowest that a search found in this cell."]}, "run_times": {"this_property": ["r²SCAN+U single point with electric field gradients (44 atoms, 72 k-points, spin-polarised): 40 s on 16 vCPUs (AMD EPYC).", "r²SCAN+U single point (44 atoms, 72 k-points, spin-polarised): 1.8 min on 16 vCPUs (AMD EPYC).", "Together these used 39 vCPU-minutes."]}}